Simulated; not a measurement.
{"formula": "RbAg2OsBr8", "space_group": "P-1", "property": "relaxed structure and formation energy", "method": {"name": "r²SCAN+rVV10", "program": "dft"}, "notes": ["The values with spin–orbit coupling rest on a further run, with no atom moved and the spins started along c. All the others leave it out.", "The hull is built from a list of measured and predicted phases of these elements, in the same method. Most of those were relaxed by a learned potential and then loosely by DFT, which in a few left the potential's cell as it was.", "In our tests the cohesive energies of 22 transition metals missed by 0.4 eV per atom on average, and a compound carries its elements' errors in proportion.", "The states at the Fermi level are averaged over about 0.1 eV.", "A label such as Br1 counts that element's sites, in the structure's order.", "The formation energy is relative to bcc Rb, fcc Ag, hcp Os and solid Br₂.", "Our list of phases has no other structure of this formula, so none was compared.", "Without a U, r²SCAN+rVV10 can turn an insulating oxide or halide with moments into a metal.", "The magnetic orders were compared without spin–orbit coupling, which is strong on Os, and can change which is lowest.", "r²SCAN+rVV10 can give a metal moments that are too large, or that the real one lacks, and can choose the wrong order."], "caution": "Some of these results are doubtful; see the notes after them.", "values": {"formation_energy_eV_per_atom": -0.573, "energy_above_hull_meV_per_atom": 42, "cohesive_energy_eV_per_atom": 2.87, "band_gap_eV": 0.0, "states_at_fermi_level_per_eV_per_atom": 0.33, "unenhanced_sommerfeld_coefficient_mJ_per_K2_per_mol_of_atoms": 0.78, "density_g_per_cm3": 5.39, "volume_Å3_per_atom": 29.05, "magnetic_order": "antiferromagnetic", "kind_of_order_is_decided_in_this_method": true, "net_moment_μB_per_formula_unit": 0.0, "formation_energy_with_spin_orbit_eV_per_atom": -0.574, "band_gap_with_spin_orbit_eV": 0.0, "states_at_fermi_level_with_spin_orbit_per_eV_per_atom": 0.4, "dimensions_of_bonding": 3, "is_polar": false, "nearest_neighbours_Å": {"Os–Br": 2.45, "Ag–Br": 2.66, "Rb–Br": 3.39}, "neighbours": {"Rb": "10 Br at 3.39 to 3.82 Å [2 more Br at 4.33 Å]", "Ag": "6 Br (5 at 2.66 to 3.03 and 1 at 3.43 Å) [1 more Br at 3.67 Å]", "Os": "6 Br (2 at 2.45 and 4 at 2.49 Å) [OsBr₆ octahedron]", "Br1": "1 Os at 2.49 Å, 1 Ag at 3.03 Å (Os–Br–Ag 93°) and 2 Rb at 3.59 and 3.82 Å", "Br2": "1 Os at 2.45 Å, 1 Rb at 3.39 Å and 1 Ag at 3.43 Å", "Br3": "1 Os at 2.49 Å and 2 Ag at 2.77 and 2.92 Å", "Br4": "2 Ag at 2.66 Å (91° apart) and 2 Rb at 3.63 and 3.76 Å"}, "shortest_distances_of_other_pairs_Å": {"Ag–Ag": 3.81, "Ag–Os": 3.96}, "lowest_mixture_of_other_formulas": [{"formula": "Rb2OsBr6", "space_group": "Fm-3m", "share_of_atoms": 0.375, "formation_energy_eV_per_atom": -1.087, "structure_is_by_analogy": true}, {"formula": "OsBr5", "space_group": "P-1", "share_of_atoms": 0.25, "formation_energy_eV_per_atom": -0.213, "structure_is_from": "OQMD"}, {"formula": "Ag5Br6", "space_group": "C2/m", "share_of_atoms": 0.229, "formation_energy_eV_per_atom": -0.418, "structure_is_from": "Alexandria"}, {"formula": "Ag3Br4", "space_group": "C2/m", "share_of_atoms": 0.146, "formation_energy_eV_per_atom": -0.397, "structure_is_by_analogy": true}], "energy_above_that_mixture_meV_per_atom": 42}, "structure": {"cell": {"a": 6.653, "b": 6.626, "c": 8.204, "alpha": 75.41, "beta": 85.27, "gamma": 86.97}, "sites": [["Rb", "1a", 0, 0, 0], ["Ag", "2i", 0.478, 0.4932, 0.7716], ["Os", "1g", 0, 0.5, 0.5], ["Br", "2i", 0.0221, 0.5452, 0.7901], ["Br", "2i", 0.1792, 0.826, 0.3877], ["Br", "2i", 0.3254, 0.295, 0.5285], ["Br", "2i", 0.4928, 0.211, 0.0649]], "relaxed_in": "r²SCAN+rVV10", "before_relaxation": {"source": "a calculated one from the Alexandria database", "space_group": "P-1", "cell": {"a": 6.629, "b": 7.403, "c": 9.05, "alpha": 72.52, "beta": 83.42, "gamma": 87.05}, "sites": [["Rb", "1a", 0, 0, 0], ["Ag", "2i", 0.4917, 0.5175, 0.8084], ["Os", "1g", 0, 0.5, 0.5], ["Br", "2i", 0.0718, 0.5063, 0.7657], ["Br", "2i", 0.1735, 0.8047, 0.3822], ["Br", "2i", 0.3258, 0.3206, 0.4747], ["Br", "2i", 0.4927, 0.2099, 0.0488]]}}, "notes_on_the_results": {"notes": ["DFT reaches this structure both by itself and after a learned potential has taken the relaxation's first steps. No distortion of lower symmetry was looked for, except any that an order of spins or orbitals brings, so the crystal may be unstable against one.", "The crystal's relaxation moved far from the starting structure.", "Through its 6 Br, Ag shares edges with 2 Ag and 2 Os. Through its 6 Br, Os shares edges with 4 Ag. That count leaves out Rb."], "on_the_method": {"known_error": "On compounds with a large volume per atom in our tests, it missed measured formation enthalpies by 0.06 eV per atom and volumes by 1.7% on average. Its competing phases and elements may have used any of our builds. Put on one zero, their energies agreed within 0.13 meV per atom in nine of ten, but about one magnetic run in fifty ended in another state."}}, "run_times": {"relaxation_and_ground_state": ["The learned potential PET-MAD, first guess at the structure, which DFT may not use (12 atoms): 18 s on 4 vCPUs (AMD EPYC).", "r²SCAN+rVV10 single point, 30 runs: from 9 s (12 atoms, 90 k-points, light settings) to 1.7 min (24 atoms, 144 k-points, spin-polarised) on 16 vCPUs, summing to 13 min.", "r²SCAN+rVV10 relaxation, 4 runs (12 atoms, spin-polarised): from 16 s (48 k-points, 2 steps) to 48 s (120 k-points, 10 steps) on 16 vCPUs, summing to 2.0 min.", "r²SCAN+rVV10 single point with band energies (24 atoms, 144 k-points, bands at 202 k-points, spin-polarised): 79 s on 16 vCPUs (AMD EPYC).", "r²SCAN+rVV10 single point with density of states (24 atoms, 36 k-points, 288-point k-mesh for the density of states, spin-polarised): 2.7 min on 16 vCPUs (AMD EPYC).", "r²SCAN+rVV10+SOC single point with density of states (24 atoms, 36 k-points, 288-point k-mesh for the density of states): 21 min on 16 vCPUs (AMD EPYC).", "Together these used 11 vCPU-hours."]}}